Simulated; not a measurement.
{"formula": "NiRuF6", "space_group": "R-3", "property": "electric field gradients and quadrupole couplings", "method": {"name": "r²SCAN+U (U = 2.4 eV on Ni)", "program": "our DFT code", "known_error": "In our tests on 74 crystals, none a known magnet or with a U, 83 quadrupole couplings lay typically 10% from the measured ones, but small ones can be far off, and in four salts with nearly degenerate d orbitals Fe's Mössbauer splittings were mostly 1.6 to 3 times too large."}, "notes": ["The gradients are for atoms at rest. Vzz is the tensor's principal value of largest size. A coupling is the size of eQVzz/h, for the isotope's tabulated quadrupole moment Q (Stone, IAEA, INDC(NDS)-0833, 2021).", "The gradient at Ni is less sure than the known error says. In our repeats of gradients over 0.3 × 10²¹ V/m² that passed our other checks, our DFT code's and VASP's sizes differed by over a quarter at 17 of 48 sites of Ni and 12 of 44 of Ir, against 4% of all others.", "The remaining notes are on the crystal's structure and ground state.", "r²SCAN+U can choose the wrong magnetic order, or give one to a crystal that really has none."], "caution": "The crystal's structure or ground state is in some doubt; see the notes after the results.", "structure": {"cell": {"a": 4.946, "c": 13.698}, "sites": [["Ni", "3a", 0, 0, 0], ["Ru", "3b", 0, 0, 0.5], ["F", "18f", 0.009, 0.3608, 0.2492]], "relaxed_in": "r²SCAN+U (U = 2.4 eV on Ni)", "starting_structure": "a calculated one, made by putting other elements into a structure from the Materials Project or the Crystallography Open Database and relaxing it with the learned potential PET-OMat"}, "values": {"sites": {"Ni": {"Vzz_1e21_V_per_m2": -1.83, "asymmetry": 0.44, "Vzz_axis": "towards a neighbouring F", "isotope": "61Ni", "quadrupole_coupling_size_MHz": 7.17, "highest_NQR_line_MHz": 3.7}, "Ru": {"Vzz_1e21_V_per_m2": 24.5, "asymmetry": 0.04, "isotope": "101Ru", "quadrupole_coupling_size_MHz": 272, "highest_NQR_line_MHz": 81.6}, "F": {"Vzz_1e21_V_per_m2": 15.7, "asymmetry": 0.08}}}, "ground_state": {"method": "r²SCAN+U", "program": "our DFT code", "energy_above_hull_meV_per_atom": 0, "magnetic_order": "antiferromagnetic"}, "notes_on_the_results": {"notes": ["By Löwdin's projections, Ni's d orbitals hold 8.16 electrons, and dxy + dx²−y² − (dxz + dyz)/2 − dz² is −0.01, with z along the axis of Vzz. These counts move charge from anions to cations, so they compare only between sites with like neighbours, and to about 0.03 electron. A positive imbalance makes Vzz more positive, but uneven p orbitals, which aren't counted, often outweigh it.", "The gradients are those of the magnetic state, whose order, uneven filling of the orbitals or slight distortion can give a site a gradient or an asymmetry that the structure's symmetry forbids. Where it makes a site's atoms differ, the largest is given. Vzz runs from +14.8 to +15.7 at F. An NQR line leaves out the hyperfine field of that order, which would split it.", "The remaining notes are on the crystal's structure and ground state.", "In its magnetic order, a distortion strains the crystal by up to 0.8% and shifts atoms by up to 0.02 Å, which is averaged out in the structure that is given.", "The crystal has moments on Ru, which has no U, and in our tests on such compounds the gap in r²SCAN+U was typically a third of HSE06's.", "The ground state leaves out spin–orbit coupling, which is strong on Ru, and can change or remove the moments, and with them the order and any gap."]}, "run_times": {"this_property": ["Our DFT code, r²SCAN+U single point with electric field gradients (16 atoms, 256 k-points, spin-polarised): 40 s on 16 vCPUs (AMD EPYC).", "Our DFT code, r²SCAN+U single point (16 atoms, 256 k-points, spin-polarised): 47 s on 16 vCPUs (AMD EPYC).", "Together these used 23 vCPU-minutes."]}}